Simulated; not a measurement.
{"formula": "TiRuOsGe", "space_group": "F-43m", "property": "Mössbauer parameters", "of": {"nucleus": "99Ru"}, "method": {"name": "r²SCAN", "program": "dft", "known_error": "In our tests its isomer shifts missed 11 measured ones by 0.06 mm/s on average, of a range of 1.9."}, "notes": ["The parameters are for atoms at rest. Velocities are for the γ ray of 89.4 keV.", "The isomer shift is against Ru metal, from the density at the nucleus by a straight line that is fitted to the measured shifts of 11 sites. Four of those are complex ions, which we calculated in salts of our own choice.", "The values leave out spin–orbit coupling.", "The remaining notes are on the crystal's structure and ground state.", "In an intermetallic compound, boride, carbide or silicide of a transition metal, the gap in r²SCAN can be too wide as well as too narrow."], "structure": {"cell": {"a": 6.063}, "sites": [["Ti", "4a", 0, 0, 0], ["Ru", "4c", 0.25, 0.25, 0.25], ["Os", "4d", 0.75, 0.75, 0.75], ["Ge", "4b", 0.5, 0.5, 0.5]], "relaxed_in": "r²SCAN", "starting_structure": "a calculated one from the Alexandria database"}, "values": {"sites": {"Ru": {"isomer_shift_mm_per_s": -0.5, "quadrupole_coupling_mm_per_s": 0}}}, "ground_state": {"method": "r²SCAN", "program": "dft", "energy_above_hull_meV_per_atom": 0, "magnetic_order": "none"}, "notes_on_the_results": {"notes": ["By Löwdin's projections, Ru's d orbitals hold 7.51 electrons. These counts move charge from anions to cations, so they compare only between sites with like neighbours, and to about 0.03 electron."]}, "run_times": {"this_property": ["r²SCAN single point with electric field gradients, 2 runs (4 atoms): 33 s (19×19×19 k-mesh) and 66 s (26×26×26 k-mesh) on 4 vCPUs (Intel Xeon).", "r²SCAN single point (4 atoms, 16×16×16 k-mesh): 26 s on 4 vCPUs (Intel Xeon).", "Together these used 8.3 vCPU-minutes."]}}